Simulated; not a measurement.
{"formula": "MnIr2Ga8", "space_group": "C2/m", "property": "orbital make-up of the electronic states", "method": {"name": "r²SCAN, with Löwdin's projections of the states", "program": "our DFT code", "known_error": "In our tests on 61 crystals, our DFT code and VASP agreed within 0.05 eV on a centre and 1 point on a share nine times in ten, but another choice of orbitals often changes a share by 10 to 60% of itself, and typically moves a centre by 0.1 eV, or by 0.3 for an early metal's d and 0.7 for a metal's p."}, "notes": ["Our DFT code projects the states on free atoms' orbitals, made orthogonal by Löwdin's method, and our own script averages over energy, so counts and shares are approximate.", "A shell's centre is the mean energy of the middle 80% of its filled states, over all its element's atoms, and its marks are the means around their 10% and 90% points. Its count includes its share of the bonds, so a formally empty shell has one too.", "Energies are from the Fermi level, and states are counted down to −12 eV, or −17 for Ga 4s and Ga 4p. A shell may have gaps between its marks, so its centre is a mean and needn't be a level. Weight in a distant band can pull a mark far out, and the centre too.", "Densities of states are of both spins, and are converged to about 5%, except beside narrow peaks and in dips. Those at the Fermi level are averaged over about 0.1 eV, so beside a steep edge they take in its tail.", "The rest of the states lies in shells that aren't named, such as most elements' outer s, or in no orbital, as between the atoms. Most metals' empty p shells aren't projected on, so their neighbours' counts and shares take in part of that weight.", "These states are calculated without spin–orbit coupling, which would split Ir 5d.", "The remaining notes are on the crystal's structure and ground state.", "r²SCAN can give a metal moments that are too large, or that the real one lacks, and can choose the wrong order."], "values": {"filled_shells": {"Mn 3d": {"electrons_per_atom": 6.0, "centre_eV": -2.19, "lower_mark_eV": -4.0, "upper_mark_eV": -0.8}, "Ir 5d": {"electrons_per_atom": 8.0, "centre_eV": -3.32, "lower_mark_eV": -5.6, "upper_mark_eV": -1.6}, "Ga 4s": {"electrons_per_atom": 1.1, "centre_eV": -6.56, "lower_mark_eV": -9.8, "upper_mark_eV": -2.3}, "Ga 4p": {"electrons_per_atom": 2.0, "centre_eV": -3.95, "lower_mark_eV": -8.5, "upper_mark_eV": -1.0}}, "states_at_the_fermi_level_per_eV_per_atom": 0.24, "mean_states_per_eV_per_atom_in_ranges_from_the_fermi_level": {"−1.5 to 0 eV": 0.39, "−0.3 to 0 eV": 0.22, "0 to 0.3 eV": 0.24, "0 to 1.5 eV": 0.26}, "shares_at_the_fermi_level_percent": {"Ga 4p": 43, "Mn 3d": 22, "Ir 5d": 16, "Ga 4s": 14, "the rest": 5}, "states_at_the_fermi_level_per_eV_per_atom_of_its_element": {"Mn 3d": 0.58, "Ir 5d": 0.2, "Ga 4s": 0.045, "Ga 4p": 0.14}}, "structure": {"cell": {"a": 10.662, "b": 8.641, "c": 4.584, "beta": 112.15}, "sites": [["Mn", "2a", 0, 0, 0], ["Ir", "4i", 0.3164, 0, 0.0579], ["Ga", "4i", 0.1307, 0, 0.5406], ["Ga", "4i", 0.4233, 0, 0.66], ["Ga", "8j", 0.1335, 0.2219, 0.0122]], "relaxed_in": "r²SCAN", "starting_structure": "a calculated one from the Alexandria database"}, "ground_state": {"method": "r²SCAN", "program": "our DFT code", "energy_above_hull_meV_per_atom": 102, "magnetic_order": "antiferromagnetic"}, "notes_on_the_results": {"notes": ["Within 1.5 eV of the Fermi level the density of states, per eV and atom and averaged over about 0.1 eV, is highest (0.63) at −1.10 eV. Within 1.5 eV of the Fermi level it is lowest (0.17) at +1.05 eV."]}, "run_times": {"this_property": ["Our DFT code, r²SCAN single point with density of states (22 atoms, 180 k-points, 800-point k-mesh for the density of states, spin-polarised): 3.4 min on 16 vCPUs (AMD EPYC)."]}}